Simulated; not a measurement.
{"formula": "Co2FeGe", "space_group": "Fm-3m", "property": "relaxed structure and ground state", "method": {"name": "r²SCAN0", "program": "dft", "in_general": "The crystal is relaxed with density functional theory in a plane-wave PAW code, using r²SCAN0, a hybrid of r²SCAN with a quarter of exact exchange, with spin. DFT starts from a learned potential's guess (PET-MAD or PET-OMat) where that lies near the starting structure, and from the starting structure too where the guess goes far. A few collinear magnetic orders are tried wherever a moment survives, and the relaxation keeps the starting symmetry unless such an order lowers it. All this is at 0 K, for perfectly ordered crystals, without zero-point energy, spin–orbit coupling, a Hubbard U or long-range dispersion forces. Here r²SCAN relaxes each crystal first and searches its magnetic orders. r²SCAN0 then relaxes it again on a coarser k-mesh, and its energy is corrected to the usual mesh by the change that r²SCAN shows between the two. In HSE06, where we tested it, that leaves an error of about 2 meV per atom in an insulator, and up to 20 in a metal. Where both functionals give a crystal no moments and a gap of over 0.15 eV, and r²SCAN shows that the coarser mesh displaces its structure, that is corrected in the same way.", "caveats": ["In a magnetic alloy or element, r²SCAN0 has several states of the d orbitals, and one of lower symmetry may lie below this one. In our tests in HSE06 one did in four of eight such metals, by 0.04 to 0.21 eV per atom. Opposed spins can themselves lower the symmetry and reach such a state, so the difference between the two orders may be off by as much.", "The hcp Co that was compared keeps the crystal's symmetry. In our tests in HSE06, a state of its d orbitals with lower symmetry lay up to 0.11 eV per atom below that, though still above fcc Co."]}, "notes": ["In a magnetic alloy or element, r²SCAN0 has several states of the d orbitals, and one of lower symmetry may lie below this one. In our tests in HSE06 one did in four of eight such metals, by 0.04 to 0.21 eV per atom. Opposed spins can themselves lower the symmetry and reach such a state, so the difference between the two orders may be off by as much.", "r²SCAN0 began from r²SCAN's result, and ran on a coarser k-mesh. Its energy is corrected to the usual mesh by the change that r²SCAN shows between the two, which in a metal leaves it uncertain by 5 to 20 meV per atom.", "The hcp Co that was compared keeps the crystal's symmetry. In our tests in HSE06, a state of its d orbitals with lower symmetry lay up to 0.11 eV per atom below that, though still above fcc Co."], "values": {"volume_Å3_per_atom": 11.55, "density_g_per_cm3": 8.85, "formation_energy_eV_per_atom": -0.285, "band_gap_eV": 0.0, "magnetic_order": "ferromagnetic", "net_spin_moment_μB_per_formula_unit": 6.0, "largest_atomic_spin_moment_μB": 3.38}, "structure": {"cell": {"a": 5.696}, "sites": [["Co", "8c", 0.25, 0.25, 0.25], ["Fe", "4a", 0, 0, 0], ["Ge", "4b", 0.5, 0.5, 0.5]], "relaxed_in": "r²SCAN0", "starting_structure": "a calculated one from the Materials Project", "before_relaxation": {"space_group": "Fm-3m", "cell": {"a": 5.703}, "sites": [["Co", "8c", 0.25, 0.25, 0.25], ["Fe", "4a", 0, 0, 0], ["Ge", "4b", 0.5, 0.5, 0.5]]}}, "notes_on_the_results": {"notes": ["Relaxed Co₂FeGe: space group Fm-3m, 4 atoms in the primitive cell, 11.55 Å³ per atom, 8.85 g/cm³", "Neighbours: Co has 4 Fe at 2.47 Å, 4 Ge at 2.47 Å and 6 Co at 2.85 Å. Fe has 8 Co at 2.47 Å and 6 Ge at 2.85 Å. Ge has 8 Co at 2.47 Å and 6 Fe at 2.85 Å.", "Formation energy: −0.285 eV per atom, from hcp Co (space group P6_3/mmc, antiferromagnetic in the lowest state that our search found in r²SCAN0, unlike the real metal), ferromagnetic bcc Fe (space group Im-3m) and Ge (space group Fd-3m).", "Magnetism: ferromagnetic, with a net moment of 6.00 μB per formula unit (μ₀M = 1.513 T). The moments within atomic spheres, whose radii are about 0.4 of each atom's shortest bond and so grow with it, are Co 1.62, Fe 3.38, Ge −0.05 μB. r²SCAN searched the magnetic orders from nine collinear starts, and its best with opposed spins was then relaxed in r²SCAN0 too. In r²SCAN0 that lies 157 meV per Co or Fe atom above parallel spins, give or take 27 on these k-meshes. In r²SCAN itself, the best order with opposed spins lies 178 meV per Co or Fe atom above parallel spins.", "r²SCAN had relaxed the crystal to 11.59 Å³ per atom.", "Band gap (r²SCAN0): none, so it is a metal."]}, "run_times": {"this_calculation": ["r²SCAN single point, 13 runs: from 3 s (4 atoms, 9×9×9 k-mesh, light settings) to 60 s (16 atoms, 216 k-points, spin-polarised, light settings) on 4 vCPUs, summing to 2.5 min.", "r²SCAN single point (16 atoms, 490 k-points, spin-polarised): 15 s on 16 vCPUs (AMD EPYC).", "r²SCAN relaxation, 3 runs (spin-polarised): from 9 s (4 atoms, 9×9×9 k-mesh, 4 steps) to 47 s (4 atoms, 17×17×17 k-mesh, 5 steps) on 4 vCPUs (Intel Xeon), summing to 77 s.", "r²SCAN relaxation (8 atoms, 500 k-points, spin-polarised, 6 steps): 7 s on 16 vCPUs (AMD EPYC).", "r²SCAN relaxation (16 atoms, 210 k-points, spin-polarised, 7 steps): 5 s on one H100 GPU.", "r²SCAN single point, 3 runs (spin-polarised, light settings): from 16 s (4 atoms, 9×9×9 k-mesh) to 4.7 min (8 atoms, 432 k-points) on 4 vCPUs, summing to 6.0 min.", "r²SCAN0 single point, 6 runs (spin-polarised): from 49 s (4 atoms, 8×8×8 k-mesh) to 6.3 min (8 atoms, 256 k-points) on 16 vCPUs, summing to 18 min.", "r²SCAN0 relaxation, 2 runs (spin-polarised): 1.7 min (4 atoms, 8×8×8 k-mesh, 4 steps) and 13 min (8 atoms, 256 k-points, 7 steps) on 16 vCPUs (AMD EPYC).", "Together these used 9.4 vCPU-hours and 5 s of an H100."]}}